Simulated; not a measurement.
{"formula": "RbSrCrO4", "space_group": "P2_1/m", "property": "relaxed structure and formation energy", "method": {"name": "r²SCAN+U (U = 1 eV on Cr)", "program": "dft", "known_error": "On oxides and halides with a U in our tests, it missed measured formation enthalpies by 0.03 eV per atom and volumes by 1% on average. Its competing phases and elements may have used any of our builds. Put on one zero, their energies agreed within 0.13 meV per atom in nine of ten, but about one magnetic run in fifty ended in another state."}, "notes": ["A learned potential took the relaxation's first steps, and DFT finished it. No distortion of lower symmetry was looked for, except any that an order of spins or orbitals brings, so the crystal may be unstable against one.", "The hull is built from a list of measured and predicted phases of these elements, in the same method. Most of those were relaxed by a learned potential and then loosely by DFT, which in a few left the potential's cell as it was.", "The energies of the metals with a U, and of O₂, F₂ and Cl₂, each have a shift that is fitted to measured formation enthalpies.", "A label such as O1 counts that element's sites, in the structure's order.", "The formation energy is relative to bcc Rb, fcc Sr (ferromagnetic in r²SCAN, unlike the real metal; the moments lower that metal by about 8 meV per Sr atom), Cr's fitted energy and O₂'s fitted energy.", "Our list of phases has no other structure of this formula, so none was compared.", "r²SCAN+U can choose the wrong magnetic order, or give one to a crystal that really has none."], "caution": "Some of these results are doubtful; see the notes after them.", "structure": {"cell": {"a": 6.034, "b": 5.799, "c": 7.596, "beta": 106.41}, "sites": [["Rb", "2e", 0.2031, 0.25, 0.4312], ["Sr", "2e", 0.2736, 0.25, 0.9491], ["Cr", "2e", 0.7285, 0.25, 0.8193], ["O", "2e", 0.9015, 0.25, 0.0394], ["O", "2e", 0.912, 0.25, 0.6868], ["O", "4f", 0.4536, 0.5204, 0.2072]], "relaxed_in": "r²SCAN+U (U = 1 eV on Cr)", "before_relaxation": {"source": "a calculated one from the Alexandria database", "space_group": "P2_1/m", "cell": {"a": 6.119, "b": 6.022, "c": 7.665, "beta": 105.6}, "sites": [["Rb", "2e", 0.215, 0.25, 0.4297], ["Sr", "2e", 0.285, 0.25, 0.9481], ["Cr", "2e", 0.7477, 0.25, 0.831], ["O", "2e", 0.9099, 0.25, 0.0505], ["O", "2e", 0.9128, 0.25, 0.682], ["O", "4f", 0.4361, 0.5231, 0.1958]]}}, "values": {"formation_energy_eV_per_atom": -2.387, "energy_above_hull_meV_per_atom": 56, "band_gap_eV": 0.54, "gap_is_direct": false, "least_direct_gap_eV": 0.56, "density_g_per_cm3": 3.77, "volume_Å3_per_atom": 18.21, "magnetic_order": "ferromagnetic", "kind_of_order_is_decided_in_this_method": false, "net_moment_μB_per_formula_unit": 1.0, "dimensions_of_bonding": 3, "is_polar": false, "nearest_neighbours_Å": {"Cr–O": 1.69, "Sr–O": 2.51, "Rb–O": 2.96}, "neighbours": {"Rb": "8 O at 2.96 to 3.22 Å", "Sr": "8 O (6 at 2.51 to 2.65 and 2 at 3.10 Å) [1 more O at 3.65 Å]", "Cr": "4 O (1 at 1.69 and 3 at 1.70 Å) [CrO₄ tetrahedron, angles 103 to 116°]", "O1": "1 Cr at 1.70 Å, 3 Sr (1 at 2.53 and 2 at 3.10 Å) and 1 Rb at 3.02 Å", "O2": "1 Cr at 1.69 Å, 1 Sr at 2.51 Å and 3 Rb (1 at 2.96 and 2 at 3.06 Å)", "O3": "1 Cr at 1.70 Å, 2 Sr at 2.51 and 2.65 Å and 2 Rb at 3.02 and 3.22 Å"}, "shortest_distances_of_other_pairs_Å": {"Sr–Cr": 3.16, "Rb–Cr": 3.56, "Rb–Sr": 3.8, "Sr–Sr": 3.91}, "lowest_mixture_of_other_formulas": [{"formula": "Rb2CrO4", "space_group": "Pnma", "share_of_atoms": 0.5, "formation_energy_eV_per_atom": -2.085, "structure_is_from": "the Materials Project"}, {"formula": "Sr2CrO4", "space_group": "Pna2_1", "share_of_atoms": 0.5, "formation_energy_eV_per_atom": -2.801, "structure_is_from": "the Materials Project"}], "energy_above_that_mixture_meV_per_atom": 56}, "notes_on_the_results": {"notes": ["The lowest orders that were compared lie within 1 meV per magnetic atom of each other, so in this method the crystal would order only below about 10 K, if at all, unless other pairs of spins couple more strongly.", "Through its 8 O, Sr shares edges with 4 Sr and 4 Cr, and corners with 2 Sr. Through its 4 O, Cr shares edges with 4 Sr. That count leaves out Rb.", "The magnetic order is undecided, since the lowest states are too close to rank with confidence.", "Occupations of the d shells' natural orbitals, out of 1 for each spin, with U = 1 eV on Cr: Cr, majority 0.97, 0.44 × 2, 0.41, 0.37 and minority 0.39 × 2, 0.36, 0.34, 0.27.", "The electrons with a U may settle in several states, and this is the lowest that a search found in this cell.", "The band gap is indirect, from the zone-boundary point k = (0, 0, 0.5) to Γ. Both edges of the gap belong to the majority spin. The least direct gap within one spin lies at Γ. Here k is in the reciprocal axes of the conventional cell.", "In our tests on oxides of tetravalent or pentavalent Cr, so narrow a gap in r²SCAN with a U was typically a quarter of HSE06's. So it may be several times too narrow, though the only one that we could set against measurement was too wide."]}, "run_times": {"relaxation_and_ground_state": ["The learned potential PET-OMat, first guess at the structure, which DFT may not use (14 atoms): 11 s on 4 vCPUs (Intel Xeon).", "r²SCAN+U single point, 8 runs (14 atoms): from 8 s (36 k-points, spin-polarised) to 61 s (72 k-points, spin-polarised, light settings) on 4 vCPUs, summing to 4.3 min.", "r²SCAN+U single point, 14 runs (spin-polarised): from 10 s (28 atoms, 40 k-points, light settings) to 70 s (14 atoms, 192 k-points) on 16 vCPUs, summing to 4.4 min.", "r²SCAN+U search for the lowest filling of the orbitals, 2 runs (14 atoms, 12 k-points, spin-polarised, light settings): 30 s to 2.6 min each on 4 vCPUs (Intel Xeon).", "r²SCAN+U relaxation (14 atoms, 72 k-points, spin-polarised, 6 steps): 15 s on 16 vCPUs (Intel Xeon).", "r²SCAN+U single point with band energies, 2 runs (14 atoms, 160 k-points, spin-polarised): 37 s (bands at 11 k-points) and 92 s (bands at 171 k-points) on 16 vCPUs.", "Together these used 2.3 vCPU-hours."]}}